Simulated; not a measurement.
{"film": "amorphous In–Zn oxide (In:Zn = 5:1)", "defect": "one added H", "method": "Plane-wave PAW DFT in VASP 6.6.1, with the potentials In_d, Ga_d_GW, Zn, O and H, at 450 eV, in a periodic amorphous cell of about 72 metal atoms, made self-consistent at the one k-point (¼, ¼, ¼). Each run begins with a rough one in PBEsol, which in a charged cell gives a BRMIX warning, as it starts from neutral atoms. Every run is a single point at a structure that r²SCAN relaxed in our DFT code, in a cell that a learned potential had quenched. A defect's structure is a minimum from a search about one site. It needn't be the lowest there, nor its charge the stable one. The cell has one defect for about 100 O, and a uniform background cancels any charge. Its O are matched to the perfect film's by the least movement, which also names any vacant site, and a distance from the defect is from the nearest of that site and its H. The O K edge is the absorption of X-rays by one O's 1s electron, in the dipole approximation, as the mean of three polarisations. The cell is made self-consistent, without spin, with a whole 1s electron or half of one taken from that O and from the cell, in the meta-GGA r²SCAN or LAK. With that density held, the empty levels are found at four special k-points. A line's energy is its level, plus the cost in total energy of the whole hole in the same functional, plus one constant for each method, which puts crystalline ZnO's highest peak at 537.6 eV, the median of seven published spectra, which span 1.1 eV. Lines are Gaussians, 1 eV wide at half height, and there are no vibrations or excitations of a second electron. Everything is for 528 to 548 eV. The edge is where the cross-section first reaches 0.25 Mb, the mean energy is weighted by it, and a peak is a maximum that stands out by 3% of the highest. An initial-state shift is the depth of r²SCAN's 1s level with no hole, less the mean in the perfect cell. For that, the levels of the half of the atoms that lie furthest from the defect are aligned with the perfect cell's. The O is the hydroxyl's, or at a vacancy the one within 4 Å whose level the vacancy changes most, up or down. It's compared with the O at the same site of the perfect film. A film's spectrum would be the mean over all its O. The initial-state shifts aren't corrected for the charged defect's periodic images or background. In, Ga and Zn count as bonded to O within 2.65, 2.35 and 2.5 Å, and to H within 2.45, 2.2 and 2.25, and H to O within 1.3.", "film's_making": "The film is modelled by 7 cubic, periodic and stoichiometric cells of 174 atoms, with no surface and no hydrogen of their own. A learned potential cooled each from a melt, at 30 K/ps from 1,900 to 700 K, at no pressure. Most compositions were cooled more slowly, but those like this one then tend to crystallise. 1 more of this film's cells was dropped for beginning to crystallise. r²SCAN relaxed the cells to zero pressure, though a cube keeps a shear stress of about 1 GPa, and aged them: it put a vacancy (neutral, and +2) or a proton at each O, or a hydride beside each metal atom, relaxed, undid that and relaxed again, and kept any form that was over 0.04 eV lower with no O–O or metal–metal bond. A wider search can still find lower ones. A sputtered or ALD film isn't made so, and its structure may differ.", "known_errors": "At three sites in r²SCAN with a whole hole, a 3×3×3 mesh in place of the four k-points changed the cross-section by 1% on average, and moved the edge and peaks by at most 0.1 eV, though a faint peak can come or go. No larger cell was tried, and no second code has repeated a spectrum.", "lab_check": "Six measured peaks of crystalline β-Ga₂O₃, In₂O₃ and Mg(OH)₂ were compared with our nearest ones. On the scale that we had fixed beforehand, from the highest peaks of ZnO and MgO, r²SCAN's with a whole hole were 1.0 eV off on average, or 30% of the peaks' spacing, which misses our bar of 15%. That matched different peaks of MgO, so after seeing the spectra we set the scale here on ZnO alone. On it the miss is 0.5 eV (15%) with a whole hole in either functional, which is no fresh test. Half a hole does as well on the oxides, but gives no separate first peak in the hydroxide. The heights weren't checked, and we found no measured spectrum of a film like these or of a defect.", "series": "O K edges: added H atoms in amorphous In–Zn oxide (In:Zn = 5:1)", "cell": {"name": "cell 3, site 94", "atoms_with_no_defect": "In60 Zn12 O102", "side_Å": 13.24, "film's_density_g/cm³": 6.63}, "charge": "+1", "hydrogen_is": "a hydroxyl", "atoms_within_4_Å_of_the_defect_or_described_below,_by_their_numbers_in_this_cell,_xyz_in_Å": "H 174: 0.00 0.00 0.00; O 105: -0.84 -0.34 -0.33; O 134: 1.56 -1.51 -0.17; Zn 63: -0.27 -1.05 -2.12; O 112: 1.67 1.74 -0.30; In 44: -2.07 1.31 -1.02; In 0: 2.79 0.14 0.54; O 87: 1.71 0.28 2.30; In 34: 0.47 -2.82 0.91; O 132: -1.31 0.52 -2.90; O 92: 1.52 -0.55 -3.00; In 52: 0.61 2.06 2.70; O 141: -2.84 1.85 0.80; O 94: -1.22 1.03 3.15; In 27: 2.52 1.31 -2.24; O 159: -3.60 -0.82 0.22; O 86: -1.36 3.32 -1.06; In 36: -3.10 0.27 2.11; O 95: 0.74 -2.34 2.90; O 111: -2.28 -1.57 2.71; In 25: 2.79 -2.02 -1.80; In 6: -0.62 -0.95 3.76", "O": "atom 105", "is": "a hydroxyl's O", "neighbours_(and_how_many_O_each_metal_has)": "Zn at 2.01 Å (4 O), In at 2.17 Å (5 O); H at 0.968 Å", "from_the_defect_Å": 0.97, "in_the_perfect_film": "Zn at 1.92 Å (4 O), In at 2.12 Å (5 O), In at 2.20 Å (6 O)", "moved_from_there_Å": 1.14, "initial-state_shift_in_r²SCAN_eV": 0.38, "of_which_the_change_from_the_perfect_film_eV": 1.06, "absorption_in_the_perfect_film": {"cross-section_in_Mb_at_every_0.5_eV_from_528_eV": {"r²SCAN, whole hole": "0.00 0.00 0.00 0.02 0.06 0.13 0.28 0.50 0.70 0.82 0.80 0.71 0.67 0.61 0.50 0.60 0.70 0.64 0.56 0.57 0.57 0.57 0.58 0.57 0.58 0.55 0.50 0.47 0.47 0.45 0.43 0.43 0.44 0.45 0.44 0.42 0.43 0.41 0.38 0.36 0.35", "r²SCAN, half a hole": "0.00 0.01 0.02 0.06 0.10 0.19 0.36 0.58 0.74 0.85 0.85 0.74 0.73 0.66 0.65 0.75 0.77 0.71 0.71 0.71 0.70 0.70 0.67 0.68 0.69 0.65 0.61 0.59 0.56 0.53 0.53 0.53 0.53 0.52 0.50 0.50 0.50 0.48 0.45 0.43 0.40", "LAK, whole hole": "0.00 0.00 0.01 0.02 0.07 0.15 0.32 0.53 0.70 0.80 0.78 0.70 0.66 0.57 0.49 0.60 0.67 0.59 0.53 0.55 0.54 0.54 0.55 0.54 0.54 0.53 0.49 0.46 0.46 0.45 0.45 0.45 0.46 0.46 0.44 0.41 0.41 0.39 0.36 0.34 0.33"}, "peaks_in_eV_(and_Mb)": {"r²SCAN, whole hole": "532.7 (0.82), 536.0 (0.70)", "r²SCAN, half a hole": "532.7 (0.87), 535.8 (0.77)", "LAK, whole hole": "532.6 (0.80), 535.9 (0.67)"}, "edge_eV": {"r²SCAN, whole hole": 530.93, "r²SCAN, half a hole": 530.71, "LAK, whole hole": 530.82}, "mean_energy_eV": {"r²SCAN, whole hole": 538.53, "r²SCAN, half a hole": 538.58, "LAK, whole hole": 538.47}}, "absorption_with_the_defect": {"cross-section_in_Mb_at_every_0.5_eV_from_528_eV": {"r²SCAN, whole hole": "0.00 0.00 0.00 0.00 0.00 0.00 0.01 0.02 0.06 0.13 0.25 0.43 0.61 0.86 1.15 1.26 1.35 1.27 1.08 0.90 0.77 0.63 0.51 0.45 0.39 0.36 0.38 0.41 0.44 0.44 0.39 0.36 0.40 0.44 0.49 0.51 0.50 0.54 0.57 0.56 0.57", "r²SCAN, half a hole": "0.00 0.00 0.00 0.00 0.00 0.00 0.02 0.04 0.08 0.13 0.22 0.36 0.48 0.60 0.70 0.86 1.01 1.03 1.17 1.33 1.26 0.98 0.80 0.66 0.54 0.50 0.49 0.54 0.59 0.55 0.47 0.44 0.45 0.48 0.53 0.54 0.55 0.61 0.60 0.62 0.65", "LAK, whole hole": "0.00 0.00 0.00 0.00 0.00 0.00 0.00 0.02 0.06 0.14 0.26 0.45 0.65 0.92 1.18 1.27 1.35 1.28 1.05 0.83 0.72 0.61 0.48 0.41 0.37 0.33 0.35 0.37 0.41 0.43 0.40 0.37 0.40 0.45 0.48 0.52 0.50 0.52 0.57 0.56 0.54"}, "peaks_in_eV_(and_Mb)": {"r²SCAN, whole hole": "536.1 (1.36), 542.2 (0.45)", "r²SCAN, half a hole": "537.6 (1.34), 542.0 (0.59)", "LAK, whole hole": "536.1 (1.36), 542.5 (0.43)"}, "edge_eV": {"r²SCAN, whole hole": 532.99, "r²SCAN, half a hole": 533.1, "LAK, whole hole": 532.97}, "mean_energy_eV": {"r²SCAN, whole hole": 539.33, "r²SCAN, half a hole": 539.82, "LAK, whole hole": 539.26}}, "change_from_the_perfect_film_eV": {"edge": {"r²SCAN, whole hole": 2.06, "r²SCAN, half a hole": 2.39, "LAK, whole hole": 2.15}, "mean energy": {"r²SCAN, whole hole": 0.8, "r²SCAN, half a hole": 1.24, "LAK, whole hole": 0.79}}, "run_times": ["r²SCAN ground state, with core levels and field gradients, in VASP, 2 runs (174 to 175 atoms): 502 to 604 s each on 16 vCPUs (AMD EPYC, Intel Xeon).", "r²SCAN single point with a core hole, and its absorption at that density, in VASP, 2 runs (174 to 175 atoms): 1,742 to 2,410 s each on 16 vCPUs (AMD EPYC).", "r²SCAN single point with half a core hole, and its absorption at that density, in VASP, 2 runs (174 to 175 atoms): 1,244 to 1,976 s each on 16 vCPUs (AMD EPYC, Intel Xeon).", "LAK single point with a core hole, and its absorption at that density, in VASP, 2 runs (174 to 175 atoms): 1,489 to 2,512 s each on 16 vCPUs (AMD EPYC).", "LAK ground state, with core levels and field gradients, in VASP, 2 runs (174 to 175 atoms): 675 to 790 s each on 16 vCPUs (Intel Xeon)."]}